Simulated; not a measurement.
{"formula": "SrMg2", "space_group": "P6_3/mmc", "property": "electron–phonon coupling and superconductivity", "method": {"name": "Harmonic phonons and their coupling to the electrons by linear response in r²SCAN, without spin–orbit coupling, and then the isotropic Eliashberg equations, with an assumed μ* of 0.13, the conventional value (arXiv:cond-mat/9604124), which we take at the phonons' root mean square energy", "program": "dft", "known_error": "In our tests on 39 superconductors it gave 0.3 to 5.5 times the measured transition temperature, and typically 1.3 times, on 20 its λ was typically 1.5 times the value inferred from experiment, and a few metals that hardly superconduct, or don't, got transitions of up to 12 K."}, "notes": ["The mesh of phonons stands for a supercell 13 Å wide. The electrons' smearing of 0.4 eV, with which the phonons were calculated, can hide a weak charge-density wave. For the sums over the Fermi surface, the phonons and their coupling were interpolated onto a much denser mesh.", "A transition temperature of zero means that none was found down to 0.1 K."], "caution": "Some of these results are doubtful; see the notes after them.", "structure": {"cell": {"a": 6.463, "c": 10.423}, "sites": [["Sr", "4f", "1/3", "2/3", 0.0604], ["Mg", "2a", 0, 0, 0], ["Mg", "6h", 0.8341, 0.6682, 0.25]], "relaxed_in": "r²SCAN", "starting_structure": "a calculated one from the Materials Project"}, "values": {"electron_phonon_coupling_lambda": 0.24, "lambda_by_the_element_that_moves": {"Sr": 0.08, "Mg": 0.16}, "three_lowest_branches_share_of_lambda_percent": 15, "most_strongly_coupled_share_of_the_zone_that_gives_half_of_lambda_percent": 48, "superconducting_temperature_K": 0.0, "superconducting_temperature_at_other_mu_star_K": {"0.10": 0, "0.16": 0}, "superconducting_temperature_anisotropic_K": 0.0, "sommerfeld_coefficient_with_phonon_enhancement_mJ_per_K2_per_mol_of_formula_units": 5.4, "states_of_both_spins_at_fermi_level_per_eV_per_atom": 0.61, "plasma_energy_eV": 3.6, "root_mean_square_fermi_speed_1e6_m_per_s": 0.5, "coupling_weighted_logarithmic_mean_phonon_energy_meV": 15, "coupling_weighted_root_mean_square_phonon_energy_meV": 18, "lambda_times_mean_square_phonon_energy_meV2": 74, "phonon_energy_below_which_half_of_lambda_lies_meV": 18, "highest_phonon_energy_meV": 30}, "ground_state": {"method": "r²SCAN", "program": "dft", "energy_above_hull_meV_per_atom": 0, "magnetic_order": "none"}, "notes_on_the_results": {"notes": ["The density of states is averaged over much less than 0.1 eV, and a mean over that range differs from it.", "With an eighth of the points on the mesh for the Fermi surface, λ comes out 11% higher. The density of states on the mesh for the Fermi surface is 3% below the converged one, so λ is probably about as much too low. The figure that is given for the states at the Fermi level is the converged one, and not the mesh's. The phonons' own mesh wasn't refined."]}, "run_times": {"this_property": ["r²SCAN single point, 2 runs (12 atoms): 7 s (48 k-points) and 12 s (320 k-points) on 4 vCPUs (AMD EPYC).", "r²SCAN relaxation, 2 runs (12 atoms, 4 steps): 8 s (144 k-points) and 9 s (320 k-points) on 16 vCPUs (AMD EPYC).", "r²SCAN DFPT electron–phonon coupling with its ground state, Boltzmann resistivity and Eliashberg equations (12 atoms, 6×6×6 k-mesh, 2×2×2 q-mesh, 14×14×14 fine k- and q-mesh): 57 min on 60 vCPUs (Intel Xeon).", "Together these used 57 vCPU-hours."]}}